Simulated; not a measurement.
{"formula": "LaAgSe2", "space_group": "P2_12_12_1", "property": "spin–orbit splittings at the band edges", "method": {"name": "r²SCAN with spin–orbit coupling", "program": "dft", "known_error": "In our tests on 11 semiconductors with no atom heavier than tellurium, r²SCAN's split-off energies were typically 5% under the measured ones (in Carrier and Wei, arXiv:cond-mat/0403409), while its gaps are usually too narrow, and its spin splittings have had only one test against measurement (Sakano et al., arXiv:1205.3005)."}, "notes": ["The bands, and so the gap, were made self-consistent with spin–orbit coupling, with no atom moved.", "Coordinates of k are in the reciprocal axes of the conventional cell.", "The remaining notes are on the crystal's structure and ground state.", "r²SCAN+rVV10 puts Cu's and Ag's filled d levels too high, so such a compound's gap is typically 0.6 to 1.1 eV too narrow, and can close."], "values": {"r²SCAN_gap_without_the_coupling_eV": 1.99, "r²SCAN_gap_with_the_coupling_eV": 1.98, "valence_top_at": "near k = (0, 0, 0.04)", "conduction_bottom_at": "near k = (0, 0, 0.25)", "valence_spin_splitting_meV": 5, "valence_spin_splitting_coefficient_α_eV_Å": 0.14, "conduction_spin_splitting_meV": 7, "conduction_spin_splitting_coefficient_α_eV_Å": 0.09}, "structure": {"cell": {"a": 4.542, "b": 6.735, "c": 14.241}, "sites": [["Ag", "4a", 0.0404, 0.1848, 0.126], ["La", "4a", 0.2469, 0.8163, 0.8746], ["Se", "4a", 0.2435, 0.4901, 0.0188], ["Se", "4a", 0.2474, 0.8778, 0.2277]], "relaxed_in": "r²SCAN+rVV10", "starting_structure": "a guess, made by putting other elements into another crystal's structure, and relaxing or resizing it with learned potentials"}, "ground_state": {"method": "r²SCAN+rVV10", "program": "dft", "energy_above_hull_meV_per_atom": 70, "magnetic_order": "none"}, "notes_on_the_results": {"notes": ["Without the coupling, the conduction edge at Γ has three levels within 119 meV. With it, the second pair of levels there lies 15 meV higher than the first, and the third 120 meV higher. The closest fit to one threefold level has a split-off energy of 7.4 meV. That doesn't count as a value, since they may be unrelated f levels of La.", "Without the coupling, the valence edge isn't a threefold level that lies clear of the other bands, so it gets no split-off energy.", "Spins at the valence edge: the band's two branches lie 5.0 meV apart. The edge lies 0.018 Å⁻¹ from Γ, where time reversal makes them meet, and under 1 meV higher than the band there. Near Γ they part by 2αk, with a linear coefficient α of 0.14 eV Å along [0 0 1], 0.10 along [0 1 0], and under 0.05 at right angles to both. The spins point towards the point or away from it, in a radial pattern, one way where k lies along [0 0 1] and the other way where it lies across that. Their component along any one axis makes up at most 59% of their squared length, with each direction of k weighted by its splitting squared. Rashba's pattern makes up 0% of the spins' squared length, with the same weights.", "Spins at the conduction edge: the band's two branches lie 7.2 meV apart. The edge lies 0.110 Å⁻¹ from Γ, where time reversal makes them meet, and 4.3 meV lower than the band there. Near Γ they part by 2αk, with a linear coefficient α of 0.09 eV Å along [1 0 0], under 0.05 along [0 0 1], and next to nothing at right angles to both. The edge was found in a direction in which α is under 0.05 eV Å. The spins point towards the point or away from it, in a radial pattern, one way where k lies along [0 0 1] and the other way where it lies across that. Their component along any one axis makes up at most 81% of their squared length, with each direction of k weighted by its splitting squared. But the spin–orbit field that splits the branches keeps less to one axis than the spins do, since they follow it more fully along some axes than along others. The field's share, which is the largest α² over the sum of α² along α's three principal axes, is 77%, and counts as the overall share. Rashba's pattern makes up 0% of the spins' squared length, with the same weights.", "The remaining notes are on the crystal's structure and ground state.", "Another structure of this formula, one built by analogy with a form of LaCuSe₂, in space group P2_1/c, lies 70 meV per atom below the crystal."]}, "run_times": {"this_property": ["r²SCAN single point, 2 runs (16 atoms): 23 s (24 k-points) and 58 s (100 k-points) on 4 vCPUs (Intel Xeon).", "r²SCAN single point with band energies (16 atoms, 24 k-points, bands at 72 k-points): 32 s on 16 vCPUs (Intel Xeon).", "r²SCAN single point with band energies (16 atoms, 24 k-points, bands at 6 k-points): 22 s on 4 vCPUs (Intel Xeon).", "r²SCAN+SOC single point with band energies (16 atoms, 24 k-points, with a search for the band edges over many further k-points): 4.9 min on 16 vCPUs (Intel Xeon).", "Together these used 93 vCPU-minutes."]}}